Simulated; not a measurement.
{"title": "Cl• breaking the Si–Ge back bond of (*Ge)(*Si)SiCl₂, from the Si side, on Si(100)-(2×1), with one Cl on each dimer atom (after 1 Cl₂)", "sort": "a radical's attack on a back bond", "process": "chemical etching, by neutral molecules or atoms in a vacuum, with no ions, light or solvent", "equation": "(*Ge)(*Si)SiCl₂ + Cl(g) → (*Si)SiCl₃ + *Ge•", "notation": "A star marks an atom that is bound to the rest of the solid, a dot a dangling bond, and (g) one molecule or atom in the gas.", "surface": "Si(100)-(2×1), with one Cl on each dimer atom. Ge took the place of one of the Si atoms that bind the reacting atom to the solid. The surface had already been through (*Ge)(*Si)(*SiCl)SiCl + Cl₂(g) → (*Ge)(*Si)SiCl₂ + *SiCl₂. Each earlier step gave the lowest such product that a search found, whatever its barrier.", "molecules": ["Cl, chlorine atom"], "series": [{"series": "A radical breaks one of a surface atom's bonds (the etchant: Cl; the surface: Si(100)-(2×1), with one Cl on each dimer atom; the site: 1; the atom's end groups: Cl₂; the atom's bonds to the solid: 2; the atom that the radical attacks: the reacting one; the earlier steps: 1 × Cl₂; the atom's replaced neighbours: 1 Ge; the kind of bond: one to the solid)", "what_changes": "the bond", "here": "to *Ge (a back bond)"}, {"series": "A radical breaks one of a surface atom's bonds (the etchant: Cl; the surface: Si(100)-(2×1), with one Cl on each dimer atom; the site: 1; the atom's end groups: Cl₂; the atom's bonds to the solid: 2; the atom that the radical attacks: the reacting one; the earlier steps: 1 × Cl₂; the kind of bond: one to the solid)", "what_changes": "the atom's replaced neighbours, and where an atom has unlike bonds the one that breaks", "here": "1 Ge, bond to *Ge (a back bond)"}, {"series": "A radical breaks one of a surface atom's bonds (the etchant: Cl; the surface: Si(100)-(2×1), with one Cl on each dimer atom; the site: 1; the atom's end groups at first: Cl; the atom that the radical attacks: the reacting one; the atom's replaced neighbours: 1 Ge; the kind of bond: one to the solid; the earlier steps' gas: Cl₂)", "what_changes": "the number of earlier steps on that atom, and where an atom has unlike bonds the one that breaks", "here": "1, (*Ge)(*Si)SiCl₂, bond to *Ge (a back bond)"}, {"series": "A radical breaks one of a surface atom's bonds (the etchant: X; the surface: Si(100)-(2×1), with one X on each dimer atom; the site: 1; the bond: to *Ge (a back bond); the atom's end groups: X₂; the atom's bonds to the solid: 2; the atom that the radical attacks: the reacting one; the earlier steps: 1 × X₂; the atom's replaced neighbours: 1 Ge)", "what_changes": "the halogen X", "here": "Cl"}], "method": {"slab": "The slab was cut from the bulk crystal, with 7 atomic layers and an H-capped back. The lowest 2 layers and their H are held. For this record DFT relaxed all but the 32 held atoms of the slab's 82 (GeSi₅₅H₁₆Cl₁₀), in a periodic cell of 10.87 by 10.87 Å at 90° (1.18 nm²) that is 27.5 Å high.", "dft": "Plane-wave PAW DFT, with a cutoff of 510 eV (around which the plane waves fade out), a 2×2 mesh of k-points shifted from Γ by 0.5 and 0.5 of a step, Gaussian smearing of 0.01 eV and a dipole correction. Each gas is one molecule in a box, at the same cutoff. Structures were converged on r²SCAN+rVV10's own forces, to 0.03 eV/Å unless a doubt says otherwise, by our optimiser, in which a learned potential only chooses the next point. Each energy is then a single point with a search for lower electronic states, magnetic ones included. The values in HSE06-D3(BJ), rev-vdW-DF2 and RPBE are such single points on r²SCAN+rVV10's structures, and not those methods' own minima or saddles. RPBE has no dispersion term, so can put a state that dispersion binds, as it does a large adsorbed molecule, far too high.", "search": "Paths were searched with the potential PET-MAD (PET-MAD-S 1.6, learned from r²SCAN without spin), with D3(BJ) added. From 1 choice of reacting atoms it relaxed 110 poses with the bonds half made, tried to climb from 3 of them to saddles, and drove the bonds from 10 other starts, and found 4 paths, repeats included. The lowest paths, if any, were then tried in DFT. Each saddle has a negative curvature in DFT, and was followed down on both sides. A lower path, or another reaction altogether, may exist. Any barrier between the gas and the path's start wasn't searched for in DFT. Beside those counts, a second search from 22 new starts, with another learned potential, offered DFT no further path. Paths that begin after some other reaction were refused. That was so for 7 of the first search's tries, so another reaction may come first. The lowest product was also sought by a second search, from new starts. Products with no other broken bond were also sought from every side of the bond. The searches for paths gave DFT none of this step. In a further try DFT led the etchant to the bond along 5 open lines, which PET-MAD had helped to choose. It also started again from 1 saddle of earlier searches, with the product at any like bond now counting. On a line, one of the etchant's atoms was held near points 0.2 Å apart while the rest relaxed roughly, and was then let go. Saddles were sought freely from the humps of any line that ended as asked. Of 6 starts, 5 gave the step's new bonds with no other change, and 1 took the etchant to another atom or bond. The path that is given came from that try.", "clusters": "A value “on a cluster” is the slab's in HSE06-D3(BJ), plus the named method's less HSE06-D3(BJ)'s on H15Cl4GeSi8, which is cut from each structure around the reacting atoms, with H on its 15 cut bonds. A gas is its own cluster. Those runs are the DFT code's, all-electron and scalar-relativistic, with the functionals in x2c-TZVPPall with added diffuse functions, and with no counterpoise correction. Whatever the cluster leaves out, such as most of a molecule's binding by dispersion, stays the hybrid's. As a test of the cut, the change from r²SCAN+rVV10 to HSE06-D3(BJ) in the reaction energy differs by 0.02 eV between cluster and slab, or 1% of that value.", "zero_point_terms": "They are harmonic, from the vibrations of 11 atoms at and around the reacting bonds, with all the others held.", "warnings": "The optimiser's points go through the program's interface for dynamics, which can warn of a trajectory's energy whenever the search jumps to an unrelated structure. A real change of electronic state at a given structure shows against its single point, and is then listed as a doubt."}, "known_errors": ["For five abstractions of H from silanes and germane by H or Br atoms in the gas, whose measured activation energies are 0.03 to 0.22 eV, r²SCAN+rVV10 and HSE06-D3(BJ) gave no barrier, and CCSD(T) on r²SCAN+rVV10's paths was 67% too low, so all missed our mark. The highest step of one atom's removal didn't predict the measured activation energies of eight whole etches of Si and SiO₂, and missed our mark. Three of those, all by halogens or their atoms, had a stage for which no path to a stable product was found, and the other five were off by 0.8 eV on average (about 80%).", "In a random 44 steps with a whole barrier, a harder search from another seed moved that by a mean 0.04 eV (3%), and lowered no highest saddle by over 0.05 eV, but in two it found only a barrier 0.3 or 0.5 eV (5 or 48%) higher. Of eight with a partial or stray path, it lowered one by 1.05 eV (75% of those barriers' mean). Of 11 with no barrier, it gave a saddle in one. ", "Energies are electronic ones, extrapolated to no smearing, with no zero-point, thermal or entropy terms and no spin–orbit coupling. They hold for this slab and coverage, and the slab's size wasn't varied for this case.", "A surface that earlier steps prepared may not be in its lowest form. ", "A radical's barrier depends on the side from which it comes, and even a harder search can miss the best side. "], "doubts": ["Semilocal DFT spreads an unpaired electron too widely, which usually lowers a radical's barriers, and can remove them.", "Spin–orbit coupling is left out. It lowers a free halogen atom more than a bound one, so energies from the gas are too low, slightly for Cl and most for I.", "Some of these results are doubtful; see the notes after them."], "reacting_bonds": {"mechanism_searched": "The radical binds to the reacting Si atom, and the bond parts. An attack on the bond's other atom is another step.", "site_and_mechanism": "directly", "bonds_to_form": ["Si49–Cl83"], "bonds_to_break": ["Si49–Ge48"]}, "outcome": "One saddle was found on the path. A free etchant may well be drawn to another atom first.", "values": [{"quantity": "barrier", "definition": "The energy of the saddle less that of the adsorbed complex. The path itself starts 0.04 eV above the latter, and no barrier between those two was calculated.", "eV": {"r²SCAN+rVV10": 0.08, "HSE06-D3(BJ)": 0.13, "rev-vdW-DF2": 0.04, "RPBE": 0.31, "ωB97M-V on a cluster": 0.06}, "agreement": "The slab's 3 methods with dispersion span 0.09 eV.", "zero_point_term_to_add_eV": {"r²SCAN+rVV10": 0.0}}, {"quantity": "saddle's energy from the gas", "definition": "The energy of the saddle less that of the reactants apart. It's negative where the saddle lies below the gas's level.", "eV": {"r²SCAN+rVV10": -0.36, "HSE06-D3(BJ)": -0.2, "rev-vdW-DF2": -0.52, "RPBE": 0.08, "ωB97M-V on a cluster": -0.14}, "agreement": "The slab's 3 methods with dispersion agree on the sign, and span 0.32 eV, or 89% of r²SCAN+rVV10's value. RPBE, without dispersion, has the opposite sign to r²SCAN+rVV10.", "zero_point_term_to_add_eV": {"r²SCAN+rVV10": 0.01}}, {"quantity": "reverse barrier", "definition": "The energy of the saddle less that of the path's end.", "eV": {"r²SCAN+rVV10": 2.3, "HSE06-D3(BJ)": 2.38, "rev-vdW-DF2": 1.97, "RPBE": 1.95, "ωB97M-V on a cluster": 2.59}, "agreement": "The slab's 3 methods with dispersion span 0.41 eV, or 18% of r²SCAN+rVV10's value.", "zero_point_term_to_add_eV": {"r²SCAN+rVV10": -0.05}}, {"quantity": "adsorption energy", "definition": "The energy of the adsorbed complex less that of the reactants apart. It's negative where the gas binds, before it reacts. Only places near the reacting sites were searched.", "eV": {"r²SCAN+rVV10": -0.44, "HSE06-D3(BJ)": -0.33, "rev-vdW-DF2": -0.56, "RPBE": -0.23, "ωB97M-V on a cluster": -0.2}, "agreement": "The slab's 3 methods with dispersion agree on the sign, and span 0.23 eV, or 52% of r²SCAN+rVV10's value. RPBE, without dispersion, has the same sign as r²SCAN+rVV10.", "zero_point_term_to_add_eV": {"r²SCAN+rVV10": 0.01}}, {"quantity": "reaction energy", "definition": "The energy of the path's end less that of the reactants apart. It's negative where the step releases energy. The product is the minimum in which this path ends, and may not be the lowest.", "eV": {"r²SCAN+rVV10": -2.66, "HSE06-D3(BJ)": -2.58, "rev-vdW-DF2": -2.49, "RPBE": -1.88, "ωB97M-V on a cluster": -2.73}, "agreement": "The slab's 3 methods with dispersion agree on the sign, and span 0.17 eV, or 6% of r²SCAN+rVV10's value. RPBE, without dispersion, has the same sign as r²SCAN+rVV10.", "zero_point_term_to_add_eV": {"r²SCAN+rVV10": 0.06}}], "rate_constants": {"about": "log₁₀ of rates in s⁻¹ over one saddle at one site, by harmonic transition-state theory. Each takes its method's energies, and r²SCAN+rVV10's quantum vibrations of the atoms that the zero-point terms cover, with those under 50 cm⁻¹ raised to that. The spread is that of the methods with dispersion. It isn't the whole error, since tunnelling, other paths, anharmonic motion and the other atoms' entropy are left out. None is given where a barrier is too low for the theory, or from a molecule that the method binds by under 3kT. They haven't been checked against measurements, and aren't rates of growth or etching.", "tables": [{"of": "From the gas over the saddle. It's for a free site and an ideal gas at 1 Torr, and holds while adsorbed molecules mostly desorb again. None is given where they would mostly fill the site.", "rates": [{"celsius": 600, "log10_per_second": {"r²SCAN+rVV10": null, "HSE06-D3(BJ)": null, "rev-vdW-DF2": null, "RPBE": 3.4, "ωB97M-V on a cluster": 4.6}}]}, {"of": "From the adsorbed complex over the saddle. The molecule can desorb instead, so this doesn't rank gases by how readily they react.", "rates": [{"celsius": 25, "log10_per_second": {"r²SCAN+rVV10": 10.6, "HSE06-D3(BJ)": 9.7, "rev-vdW-DF2": 11.3, "RPBE": 6.7, "ωB97M-V on a cluster": 11.0}, "spread_in_decades": 1.6}, {"celsius": 250, "log10_per_second": {"r²SCAN+rVV10": 11.2, "HSE06-D3(BJ)": 10.6, "rev-vdW-DF2": 11.6, "RPBE": 9.0, "ωB97M-V on a cluster": 11.4}, "spread_in_decades": 1.0}, {"celsius": 600, "log10_per_second": {"r²SCAN+rVV10": 11.5, "HSE06-D3(BJ)": 11.2, "rev-vdW-DF2": 11.7, "RPBE": null, "ωB97M-V on a cluster": null}}]}, {"of": "Backwards from the path's end over the saddle.", "rates": [{"celsius": 25, "log10_per_second": {"r²SCAN+rVV10": -25.3, "HSE06-D3(BJ)": -26.6, "rev-vdW-DF2": -19.7, "RPBE": -19.5, "ωB97M-V on a cluster": -30.3}, "spread_in_decades": 10.6}, {"celsius": 250, "log10_per_second": {"r²SCAN+rVV10": -8.7, "HSE06-D3(BJ)": -9.5, "rev-vdW-DF2": -5.5, "RPBE": -5.4, "ωB97M-V on a cluster": -11.5}, "spread_in_decades": 6.0}, {"celsius": 600, "log10_per_second": {"r²SCAN+rVV10": 0.1, "HSE06-D3(BJ)": -0.3, "rev-vdW-DF2": 2.0, "RPBE": 2.1, "ωB97M-V on a cluster": -1.6}, "spread_in_decades": 3.6}]}]}, "notes": ["A separate search over sites and conformers found no product of this equation alone that lies more than 0.05 eV below this path's."], "states": {"about": "All of these are r²SCAN+rVV10's, unless a key names another method. An atom's number is its place in the cell, and a bonded neighbour is any atom within about 1.3 times the sum of the covalent radii, which at a saddle can be a mere contact. Energies count from the surface before the step, with any arriving gas far away. An imaginary wavenumber is from DFT's curvature along a direction that the optimiser's model gave, so its size is a lower limit. Bader's charges are left out where their basins were doubtful, and on a slab with covalent bonds between like atoms, where their signs can mislead. Löwdin's are on another scale, and are too positive by the electrons that their orbitals miss, as their mean shows. Atoms' moments are Hirshfeld's. A slab's gap and edges are those of the whole thin slab at its k-points, surface states and underside included, so they aren't the material's own. Those points omit Γ, so they can overstate even the slab's gap, and serve only to compare states. The dipole is the whole cell's, and is positive where its positive end is on top.", "in_order": [{"state": "the surface before the step", "is": "a minimum", "lengths_Å": {"Si49–Ge48": 2.48}, "bonded_neighbours_Å": {"Ge48": "Si33 2.39, Si56 2.43, Si36 2.45, Si49 2.48", "Si49": "Cl81 2.08, Cl73 2.13, Si41 2.39, Ge48 2.48"}, "loewdin_charges_e": {"Ge48": -0.14, "Si49": 0.68, "mean of all atoms": 0.04}, "gap_eV": {"r²SCAN+rVV10": 1.48, "HSE06-D3(BJ)": 1.93}, "band_edges_from_the_vacuum_eV": {"r²SCAN+rVV10": {"highest_filled": -6.11, "lowest_empty": -4.63}, "HSE06-D3(BJ)": {"highest_filled": -6.44, "lowest_empty": -4.51}}, "dipole_e_Å": -0.62}, {"state": "the arriving gas", "is": "an atom of Cl", "bonded_neighbours_Å": {"Cl83": "none"}, "loewdin_charges_e": {"Cl83": 0.01, "mean of all atoms": 0.01}, "moments_muB": {"molecule": 1.0, "Cl83": 1.0}}, {"state": "the adsorbed complex", "is": "a minimum off the path, the lowest that was found with the gas whole, which may lie at another site", "energy_eV": -0.44, "lengths_Å": {"Cl83–Cl81": 2.73, "Cl83–Cl82": 3.4}, "bonded_neighbours_Å": {"Cl81": "Si49 2.12", "Cl82": "Si52 2.11, Si49 2.64", "Cl83": "none"}, "loewdin_charges_e": {"Cl81": -0.09, "Cl82": -0.1, "Cl83": -0.24, "mean of all atoms": 0.04}, "moments_muB": {"cell": 1.0, "Cl83": 0.7, "Cl81": 0.19}, "gap_eV": {"r²SCAN+rVV10": 0.5, "HSE06-D3(BJ)": 1.06}, "dipole_e_Å": -0.98}, {"state": "the path's start", "is": "a minimum", "energy_eV": -0.4, "lengths_Å": {"Si49–Cl83": 3.99, "Si49–Ge48": 2.49}}, {"state": "the saddle", "is": "a saddle", "energy_eV": -0.36, "lengths_Å": {"Si49–Cl83": 3.39, "Si49–Ge48": 2.52}, "angles_deg": {"Ge48–Si49–Cl83": 146}, "imaginary_wavenumber_per_cm": 41, "bonded_neighbours_Å": {"Ge48": "Si33 2.40, Si56 2.43, Si36 2.46, Si49 2.52", "Si49": "Cl81 2.08, Cl73 2.14, Cl82 2.63, Si41 2.41, Ge48 2.52", "Cl83": "none"}, "loewdin_charges_e": {"Ge48": -0.12, "Si49": 0.69, "Cl83": -0.29, "mean of all atoms": 0.04}, "moments_muB": {"cell": 1.0, "Cl83": 0.58, "Cl74": 0.18}, "gap_eV": {"r²SCAN+rVV10": 0.18, "HSE06-D3(BJ)": 0.59}, "dipole_e_Å": -0.85}, {"state": "the path's end", "is": "a minimum", "energy_eV": -2.66, "lengths_Å": {"Si49–Cl83": 2.05, "Si49–Ge48": 3.96}, "bonded_neighbours_Å": {"Ge48": "Si33 2.36, Si56 2.36, Si36 2.37", "Si49": "Cl73 2.04, Cl81 2.05, Cl83 2.05, Si41 2.39", "Cl83": "Si49 2.05"}, "loewdin_charges_e": {"Ge48": -0.08, "Si49": 0.87, "Cl83": -0.19, "mean of all atoms": 0.04}, "moments_muB": {"cell": 1.0, "Ge48": 0.47}, "gap_eV": {"r²SCAN+rVV10": 0.82, "HSE06-D3(BJ)": 1.17}, "dipole_e_Å": -0.61}]}, "structures": {"about": "Positions in Å of the reacting groups and the atoms that hold them, with the vacuum along +z. The minima and saddles are r²SCAN+rVV10's. The slab is periodic in its plane, so two bonded atoms may be printed a cell apart.", "the path's start": "Si33 -0.03 5.44 12.40; Si36 2.70 2.82 12.33; Si41 4.19 6.70 13.79; Ge48 1.37 4.16 13.88; Si49 2.63 5.73 15.34; Si56 0.46 2.21 15.00; Cl73 2.54 7.76 15.99; Cl81 1.78 5.04 17.11; Cl82 4.52 4.07 16.28; Cl83 4.66 6.49 18.70", "the saddle": "Si33 -0.04 5.43 12.41; Si36 2.72 2.83 12.34; Si41 4.20 6.71 13.83; Ge48 1.38 4.19 13.89; Si49 2.63 5.76 15.40; Si56 0.49 2.21 14.99; Cl73 2.53 7.83 15.95; Cl81 1.71 5.18 17.17; Cl82 4.01 3.65 16.14; Cl83 4.95 6.07 17.86", "the path's end": "Si33 -0.04 5.47 12.38; Si36 2.76 2.71 12.21; Si41 4.16 6.82 13.97; Ge48 1.38 4.03 13.61; Si49 3.18 6.50 16.12; Si56 0.46 2.27 14.88; Cl73 2.85 8.49 16.49; Cl81 1.34 5.63 16.36; Cl82 3.68 3.64 15.81; Cl83 4.34 5.95 17.72"}, "notes_on_the_results": {"doubts": ["The layer is crowded, with a Cl of the reacting atom 3.02 Å from another atom's, and the energies include that strain or its relief."]}, "run_times": ["r²SCAN+rVV10 relaxation, with the learned potential PET-MAD choosing the steps, 17 runs (80 to 83 atoms): 36 to 915 s each on 16 vCPUs (AMD EPYC, Intel Xeon).", "r²SCAN+rVV10 single point, with a search for lower electronic states, 24 runs (80 to 83 atoms): 65 to 337 s each on 16 vCPUs (AMD EPYC, Intel Xeon).", "search for the lowest product with the learned potential PET-MAD and D3(BJ), 2 runs (82 to 83 atoms): 159 to 434 s each on 16 vCPUs (AMD EPYC).", "r²SCAN+rVV10 relaxation of a molecule in the DFT code, with the learned potential PET-MAD choosing the steps, 2 runs (1 to 2 atoms): 10 to 75 s each on 8 vCPUs (AMD EPYC).", "r²SCAN+rVV10 single point of a molecule in the DFT code, with a search for lower electronic states, 2 runs (1 to 2 atoms): 13 to 127 s each on 8 vCPUs (AMD EPYC).", "relaxations with the learned potential PET-MAD and D3(BJ) (82 atoms): 174 s on 8 vCPUs (AMD EPYC).", "search for the step's paths with the learned potential PET-MAD and D3(BJ), 2 runs (83 atoms): 676 to 1,882 s each on 16 vCPUs (AMD EPYC).", "starts for a second search with the learned potential PET-MAD and D3(BJ), 2 runs (83 atoms): 121 to 233 s each on 8 vCPUs (AMD EPYC).", "searches for saddles and their ends with a learned potential, and not DFT, 2 runs (83 atoms): 85 to 126 s each on one shared H100.", "r²SCAN+rVV10 search for saddles and their ends in the DFT code, with the learned potential PET-MAD choosing the steps, 2 runs (83 atoms): 1,958 to 2,583 s each on 16 vCPUs (AMD EPYC).", "rev-vdW-DF2 single point of a molecule in the DFT code, with a search for lower electronic states (1 atoms): 102 s on 8 vCPUs (AMD EPYC).", "RPBE single point of a molecule in the DFT code, with a search for lower electronic states (1 atoms): 35 s on 8 vCPUs (AMD EPYC).", "HSE06-D3(BJ) single point of a molecule in the DFT code, with a search for lower electronic states (1 atoms): 33 s on 8 vCPUs (AMD EPYC).", "rev-vdW-DF2 single point, with a search for lower electronic states, 4 runs (82 to 83 atoms): 40 to 169 s each on 16 vCPUs (AMD EPYC, Intel Xeon).", "RPBE single point, with a search for lower electronic states, 4 runs (82 to 83 atoms): 44 to 60 s each on 16 vCPUs (AMD EPYC, Intel Xeon).", "HSE06-D3(BJ) single point, with a search for lower electronic states, 4 runs (82 to 83 atoms): 13 to 15 s each on one H200.", "r²SCAN+rVV10 force constants by finite differences in the DFT code, 11 runs (82 to 83 atoms): 374 to 2,735 s each on 16 vCPUs (AMD EPYC, AMD EPYC 9755, Intel Xeon 6975P-C, Intel Xeon Platinum 8375C).", "r²SCAN+rVV10 force constants by finite differences in the DFT code (1 atoms): 80 s on 8 vCPUs (AMD EPYC).", "single points on a second search's paths with the learned potential PET-MAD and D3(BJ) (83 atoms): 31 s on 4 vCPUs (AMD EPYC).", "rev-vdW-DF2 single points on 3 structures in the DFT code, with a search for lower electronic states, 2 runs (83 atoms): 296 to 299 s each on 16 vCPUs (Intel Xeon).", "RPBE single points on 3 structures in the DFT code, with a search for lower electronic states, 2 runs (83 atoms): 254 to 471 s each on 16 vCPUs (AMD EPYC, Intel Xeon).", "HSE06-D3(BJ) single points on 3 structures in the DFT code, with a search for lower electronic states (83 atoms): 43 s on one H200.", "single points of a molecule or a capped cluster in HSE06-D3(BJ), ωB97M-V, r²SCAN+rVV10, in a triple-zeta basis, in the DFT code, 8 runs (1 to 28 atoms): 4 to 531 s each on 8 vCPUs (AMD EPYC, Intel Xeon).", "search for open lines to the bond with the learned potential PET-MAD and D3(BJ) (83 atoms): 821 s on 16 vCPUs (AMD EPYC).", "r²SCAN+rVV10 search for a direct attack in the DFT code, with the learned potential PET-MAD choosing the steps, 6 runs (83 atoms): 649 to 3,629 s each on 16 vCPUs (AMD EPYC, Intel Xeon).", "first guesses at the step's saddles with the learned potential PET-MAD and D3(BJ) (83 atoms): 151 s on 16 vCPUs (AMD EPYC).", "relaxations with a learned potential, and not DFT (83 atoms): 24 s on one shared H100.", "checks of the proposed structures with the learned potential PET-MAD and D3(BJ) (83 atoms): 28 s on 8 vCPUs (AMD EPYC).", "search for an intact product with the learned potential PET-MAD and D3(BJ) (83 atoms): 279 s on 16 vCPUs (AMD EPYC).", "HSE06-D3(BJ) single points on 3 structures in the DFT code, with a search for lower electronic states (83 atoms): 1,306 s on 16 vCPUs (Intel Xeon)."]}